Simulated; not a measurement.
{"formula": "Cd4TeSe3", "space_group": "Pmm2", "property": "point defect", "of": {"defect": "Cr on Cd's site", "site": ["Cd", "2h", 0.5, 0.2616, 0.5377]}, "method": {"name": "r²SCAN+rVV10 supercell at one k-point, searched from several starting structures in PBEsol, corrected for its size, and set against HSE06's band edges", "program": "VASP 6.6.1, with our DFT code for the band edges and the permittivity, and pydefect 0.10.1 for the correction", "known_error": "Twenty-nine levels of Ti to Cu, nearly all in tetrahedral semiconductors, were 0.2 eV from measured ones on average, but both in gaps of over 3.5 eV were 0.8 too high; formation energies were 0.5 eV off for Schottky and Frenkel pairs, nearly all in halides, and a like calculation of neutral oxygen vacancies was 0.8 eV off."}, "notes": ["Charges from +4 to −2 were calculated, in a supercell of 48 atoms whose images lie 10.7 Å apart. There, at one mean-value k-point, away from Γ, VASP relaxed 37 defect structures with PBEsol, and then, with r²SCAN+rVV10, the best at each charge that the defect held. A relaxation stops, often at its first step in the second functional, once it is predicted to gain under 4 meV more in the first or 8 meV in the second, and that gain is counted. One that runs out of steps may have up to 50 meV left. The size correction (after Kumagai and Oba) uses a static permittivity of 10.1 to 10.2 by axis. Of three sites it is on the one that is lowest at a charge of +4, by 0.09 and 0.09 eV in PBEsol. Its other charges were started only there, and on another site its levels may differ.", "Where Cr has a partly filled d or f shell, its levels are less sure, since r²SCAN misplaces such a shell.", "Only the nearest neighbours are listed, so longer bonds may be left out.", "The remaining notes are on the crystal's structure and ground state.", "Without spin–orbit coupling, a narrow gap in r²SCAN+rVV10 of a compound of Sb, Te, Hg or Tl can be too wide as well as too narrow.", "With spin–orbit coupling a gap in r²SCAN+rVV10 is usually too narrow, so it needn't be nearer the real one than the gap without."], "caution": "Some of these results are doubtful; see the notes after them.", "structure": {"cell": {"a": 4.391, "b": 8.786, "c": 6.187}, "sites": [["Cd", "1a", 0, 0, 0], ["Cd", "1b", 0, 0.5, 0.038], ["Cd", "2h", 0.5, 0.2616, 0.5377], ["Te", "1c", 0.5, 0, 0.2792], ["Se", "1d", 0.5, 0.5, 0.278], ["Se", "2g", 0, 0.2585, 0.7789]], "relaxed_in": "r²SCAN+rVV10", "starting_structure": "a calculated one from the Materials Project"}, "values": {"host_band_gap_eV": 1.28, "stable_charges": [1, 0], "transition_levels": [{"charges": "+1/0", "above_valence_band_eV": 0.42, "below_conduction_band_eV": 0.86}], "formation_energy_with_fermi_level_at_valence_band_top_eV": {"+2": 0.71, "+1": 0.48, "0": 0.9, "-1": 2.44}, "formation_energy_with_fermi_level_in_mid_gap_eV": 0.9, "growth_for_these_energies": {"favours_the_defect": "most", "chemical_potentials_from_elements_at_0_K_eV": {"Cr": 0.0, "Cd": 0.0}, "in_equilibrium_with": ["the phases into which the crystal would decompose, in its place", "elemental Cr", "solid CdSe from the Materials Project", "solid CdCr₂Se₄ from the Materials Project"]}, "unpaired_electrons": {"+1": 3, "0": 4}, "capture_of_a_carrier": {"charge_before": 1, "captures": "electron", "zero_phonon_line_eV": 0.86, "relaxation_energy_eV": 0.3, "mean_phonon_energy_meV": 20, "huang_rhys_factor": 14.9, "classical_barrier_to_nonradiative_capture_eV": 0.27, "emission_peak_if_radiative_eV": 0.56, "emission_width_at_300_K_eV": 0.3}}, "ground_state": {"method": "r²SCAN+rVV10", "program": "our DFT code", "energy_above_hull_meV_per_atom": 8, "magnetic_order": "none"}, "notes_on_the_results": {"notes": ["Aligned by the mean electrostatic potential, HSE06's valence-band top lies 0.23 eV below r²SCAN+rVV10's, and its conduction-band bottom 0.23 eV above r²SCAN+rVV10's, whose gap is 0.82 eV with the supercell's settings. These values leave out spin–orbit coupling, which narrows the ground state's gap by 0.12 eV. Unless it is said below, a deep level stays put while those edges move, so its depth changes by that edge's shift.", "No negative state was found to be stable in the gap (though the crossing (0/−1) lies only 0.25 eV inside the conduction band).", "At a charge of +1, with three unpaired electrons and 89% of the atoms' spin on one Cr, it has 3 Se at 2.44 Å and 1 Te at 2.65 Å, where Cd had 3 Se at 2.65 Å and 1 Te at 2.80 Å. At a charge of 0, with four unpaired electrons and 94% of the atoms' spin on one Cr, it has 3 Se at 2.50 to 2.53 Å and 1 Te at 2.76 Å, where Cd had 3 Se at 2.65 Å and 1 Te at 2.80 Å.", "These energies put the crystal 8 meV per atom above its competing phases of other formulas, which is within the functional's error, so it is taken as level with them, which narrows the chemical potentials' range or fixes them.", "At a charge of +1 the defect can capture an electron from the conduction-band bottom, which frees 0.86 eV. The atoms then move, by 3.5 amu^½ Å in mass-weighted distance, and give 0.30 eV to phonons, so the emission peaks at 0.56 eV. Of that relaxation, 0.08 eV is the correction for the cell's size, mostly for the ions' polarisation beyond it. The motion and its forces are only those within the cell. By the forces that set off that motion, the phonons' mean energy is 20 meV, and so the Huang–Rhys factor is 15. That makes the band 0.18 eV wide at half its height in the cold, and 0.30 eV at 300 K. The two states' parabolas cross 0.27 eV up, which is the classical barrier to capture without light. Any error in HSE06's gap passes into these energies. Stiff modes rule the phonons' mean energy, so the Huang–Rhys factor is a lower bound. This isn't the light of a transition within Cr's own d or f shells, which wasn't calculated. In our tests in GaN, this method's emission peaks were 0.15 to 0.9 eV too low.", "With the Fermi level at the valence-band top, the formation energy is 3.42 eV at a charge of +4 and 7.94 eV at −2. By these runs those charges are never stable, and in a larger cell the defect may not keep them."]}, "run_times": {"this_property": ["Our DFT code, r²SCAN single point, 2 runs (8 atoms): 9 s (54 k-points) and 18 s (144 k-points) on 4 vCPUs (Intel Xeon 6975P-C).", "Our DFT code, r²SCAN single point with band energies, 3 runs (8 atoms): from 12 s (96 k-points, bands at 4 k-points) to 24 s (108 k-points, bands at 4 k-points) on 4 vCPUs, summing to 55 s.", "Our DFT code, HSE06 single point (8 atoms, 90 k-points): 1.7 min on 16 vCPUs (AMD EPYC).", "Our DFT code, r²SCAN DFPT Γ-point phonons, permittivity and Born charges with their ground state (8 atoms, 96 k-points, 350-point k-mesh for the density and further k-points of its own for the field's response): 2.7 min on 16 vCPUs (Intel Xeon).", "pydefect, finite-size charge corrections, 39 runs: 2 to 3 s each on 4 vCPUs (AMD EPYC), summing to 96 s.", "Its runs, timed or not, include those on the perfect crystal, and any on an element, but not those behind its hull of competing phases."]}}